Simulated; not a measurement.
{"formula": "Cs2CaPu3O12", "space_group": "P-1", "property": "magnetic ground state among collinear orders", "method": {"name": "r²SCAN", "program": "dft", "known_error": "On compounds of Ce, Yb and the actinides in our tests, it told rightly whether a magnet has a net moment or is an antiferromagnet in 29 of 41, and gave moments to 30 of 43 that have no magnetic order."}, "notes": ["The moments are spins alone, and a site's is that within a sphere whose radius is about 0.4 of its atom's shortest bond.", "A label such as Pu2 counts that element's sites, in the structure's order.", "The values with spin–orbit coupling rest on a further run, with no atom moved and the spins started along c. All the others leave it out. A small change in an actinide's spin doesn't show that the coupling matters little.", "A partly filled 5f shell has several states in r²SCAN, and a calculation can end in one that is up to 0.1 eV per atom above the lowest, with another gap and another ranking of the magnetic orders. An order of the 5f electrons can distort a crystal far more here than it really does: in our tests it strained a cubic one by 3.5%.", "The moments on plutonium are the spins alone, without the orbital moment, which opposes the spin and is usually as large or larger. The real moments on plutonium, and their order, may be quite different, or they may vanish.", "The fillings of the 5f orbitals in these states weren't compared, so some of the difference between them may not be a coupling of the spins.", "r²SCAN puts the filled 5f levels of plutonium too high and the empty ones too low, so the real gap may be much wider than r²SCAN's, as it was by 1.5 to 2 eV in our tests of three dioxides.", "With spin–orbit coupling a gap in r²SCAN is usually too narrow, so it needn't be nearer the real one than the gap without."], "caution": "Some of these results are doubtful; see the notes after them.", "values": {"magnetic_order": "ferrimagnetic", "kind_of_order_is_decided_in_this_method": true, "net_moment_μB_per_formula_unit": 2.0, "magnetisation_T": 0.069, "site_moments_μB": {"Pu2": 1.72, "Pu3": 1.11, "Pu1": -0.96, "O4": -0.09, "O5": -0.04, "O1": 0.03, "O3": 0.04, "O2": -0.09, "O6": -0.05}, "with_spin_orbit": {"sizes_of_spin_moments_μB": {"Pu": {"from": 0.9, "to": 1.57}}, "net_spin_moment_μB_per_formula_unit": 1.87}, "without_it_on_the_same_k_points": {"sizes_of_spin_moments_μB": {"Pu": {"from": 0.96, "to": 1.72}}, "net_spin_moment_μB_per_formula_unit": 2.0}, "list_of_orders_from_another_structure_or_filling": [{"order": "spins opposed in 2/3 of the Pu–Pu pairs at 3.97 Å, 1/3 at 6.52 Å and 2/3 at 6.88 Å", "energy_meV_per_magnetic_atom": -0.4}, {"order": "the ground state's order (spins opposed in 2/3 of the Pu–Pu pairs at 3.97 Å, 2/3 at 6.52 Å and 2/3 at 6.88 Å)", "energy_meV_per_magnetic_atom": -0.4}, {"order": "spins opposed in none of the Pu–Pu pairs at 3.97 Å, all at 6.52 Å and none at 6.88 Å", "energy_meV_per_magnetic_atom": -0.3}, {"order": "parallel spins", "energy_meV_per_magnetic_atom": 0}]}, "structure": {"cell": {"a": 7.625, "b": 7.647, "c": 7.674, "alpha": 62.49, "beta": 63.49, "gamma": 62.93}, "sites": [["Cs", "2i", 0.393, 0.37, 0.3789], ["Ca", "1a", 0, 0, 0], ["Pu", "1b", 0, 0, 0.5], ["Pu", "1c", 0, 0.5, 0], ["Pu", "1d", 0.5, 0, 0], ["O", "2i", 0.0685, 0.708, 0.6621], ["O", "2i", 0.0715, 0.6485, 0.0763], ["O", "2i", 0.0915, 0.0541, 0.6515], ["O", "2i", 0.3051, 0.3169, 0.9261], ["O", "2i", 0.3181, 0.9289, 0.2901], ["O", "2i", 0.3516, 0.9274, 0.921]], "relaxed_in": "r²SCAN", "starting_structure": "a calculated one from the Alexandria database"}, "ground_state": {"method": "r²SCAN", "program": "dft", "energy_above_hull_meV_per_atom": 22}, "notes_on_the_results": {"notes": ["By their coarse meshes of k-points, the list's energies can be several meV off.", "The runs in the list of orders had another structure, spin state or filling of the orbitals than the ground state, so their energies don't measure the coupling of its spins.", "The crystal's relaxation began in space group R-3m with 18 atoms in the primitive cell, and didn't keep that symmetry.", "Spins are opposed in all of the Pu1–Pu2 pairs at 3.97 Å and in none of the Pu2–Pu3 pairs at 3.99 Å. The pairs that O bridges at over 140° are Pu–O–Pu at 3.99 Å (142°), all parallel; and Pu–O–Pu at 4.03 Å (146°), all opposed.", "This is the lowest state found from eight collinear starts. The list's distances and energies, per Pu, are from rougher runs with fewer k-points, on the structure to which parallel spins first relaxed. With the two compared states relaxed and with the full k-points, this state lies 21 meV per Pu below parallel spins. The list leaves out further states, from +12.5 up.", "This order ends lower than in the list, after a relaxation that strains the crystal by up to 1.5% and shifts atoms by up to 0.20 Å.", "Parallel spins gain 40 meV per Pu by a distortion that changes the crystal's symmetry, to which an opposed order led, and the comparison allows for that. Much of that gain may come from another filling of the f orbitals, and not from the atoms' moves."]}}